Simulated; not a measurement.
{"formula": "Bi2MgHfO6", "space_group": "R3", "property": "Pockels effect", "method": {"name": "r²SCAN perturbation theory for χ⁽²⁾, the Raman tensors, the Born charges and the vibrations at Γ, in a clamped cell at 0 K and at low optical frequency", "program": "The DFT code, with our own scripts for combining those by Veithen, Gonze and Ghosez's formula", "known_error": "In our tests on ten bulk crystals with gaps over 1.5 eV in r²SCAN, a main entry was typically 16% from the measured one and 0.6 to 1.3 times it, but three or four times off against films of AlN and GaN, and other entries were rougher."}, "notes": ["r is in Voigt's notation, with x along a and z along c. Symmetry gives the entries that aren't listed, and all change sign in the inverted crystal.", "Each largest value is over all polarisations of the light and directions of the field. The field's sense, which isn't given, is the one that makes r positive, and its parts' signs follow that.", "A field E changes the refractive index n by −n³rE/2.", "Where a cation has a lone pair, as Pb, Bi and Sn can, r²SCAN can greatly overstate the polar distortion, as it did in PbTiO₃ and Sn₂P₂S₆.", "The tests that give the known error had no compound of Bi.", "The values leave out spin–orbit coupling.", "The remaining notes are on the crystal's structure and ground state.", "With spin–orbit coupling a gap in r²SCAN is usually too narrow, so it needn't be nearer the real one than the gap without."], "values": {"largest_r_pm_per_V": 18.6, "largest_n3r_pm_per_V": 218, "largest_n3r_over_the_permittivity_along_the_field_pm_per_V": 6.84, "of_the_largest_r": {"light_polarised": "at θ = 54° from z and φ = −14° from x", "field": "at θ = 55° from z and φ = −31° from x", "electrons_part_pm_per_V": 1.75, "ions_part_pm_per_V": 16.9, "clamped_permittivity_along_the_field": 35.6, "vibrations_that_give_most": [{"frequency_cm-1": 72, "part_pm_per_V": 5.59, "kinetic_energy": "83% on Bi"}, {"frequency_cm-1": 146, "part_pm_per_V": 3.22, "kinetic_energy": "43% on Bi, 38% on O and 14% on Hf"}, {"frequency_cm-1": 127, "part_pm_per_V": 2.96, "kinetic_energy": "50% on Bi, 31% on Hf and 18% on O"}]}, "of_the_largest_n3r_over_the_permittivity": {"light_polarised": "at θ = 57° from z and φ = −14° from x", "field": "at θ = 30° from z and φ = −31° from x", "refractive_index": 2.274, "r_pm_per_V": 16.8, "electrons_part_pm_per_V": 1.56, "ions_part_pm_per_V": 15.2, "clamped_permittivity_along_the_field": 28.9, "vibrations_that_give_most": [{"frequency_cm-1": 146, "part_pm_per_V": 4.85, "kinetic_energy": "43% on Bi, 38% on O and 14% on Hf"}, {"frequency_cm-1": 72, "part_pm_per_V": 3.38, "kinetic_energy": "83% on Bi"}]}, "r_pm_per_V": {"r33": 10.9, "r13": 10.6, "r51": 10.5, "r22": 6.38, "r11": 3.7, "r41": 3.09}, "electrons_parts_pm_per_V": {"r33": 0.59, "r13": 1.13, "r51": 1.19, "r22": 0.57, "r11": 0.2, "r41": 0.0}, "ions_parts_pm_per_V": {"r33": 10.3, "r13": 9.51, "r51": 9.29, "r22": 5.82, "r11": 3.5, "r41": 3.09}, "refractive_indices_for_light_polarised": {"across c": 2.291, "along c": 2.235}}, "structure": {"cell": {"a": 5.723, "c": 14.336}, "sites": [["Bi", "3a", 0, 0, 0], ["Bi", "3a", 0, 0, 0.4974], ["Mg", "3a", 0, 0, 0.7142], ["Hf", "3a", 0, 0, 0.2148], ["O", "9b", 0.0991, 0.3613, 0.7781], ["O", "9b", 0.1048, 0.7502, 0.2783]], "relaxed_in": "r²SCAN", "starting_structure": "a guess, made by putting other elements into a known structure and scaling its cell"}, "ground_state": {"method": "r²SCAN", "program": "dft", "energy_above_hull_meV_per_atom": 39, "magnetic_order": "none"}, "notes_on_the_results": {"notes": ["The electrons' response keeps r²SCAN's own gap, which is about 4.1 eV on its k-mesh, though a mesh can miss the band edges. The cell is clamped, as above its acoustic resonances, so the part that a piezoelectric strain adds is left out.", "The product n³r is largest for about the same light and field as r.", "The remaining notes are on the crystal's structure and ground state.", "Without spin–orbit coupling, a wide gap in r²SCAN of an oxide of Bi is typically within about 10% of the measured edge of absorption."]}, "run_times": {"this_property": ["r²SCAN DFPT Raman tensors and χ⁽²⁾ with their ground state (10 atoms, 3×3×3 k-mesh, 4×4×4 k-mesh for the density and further k-points of its own for the field's response): 87 s on 16 vCPUs (Intel Xeon).", "r²SCAN DFPT Γ-point phonons, permittivity and Born charges with their ground state (10 atoms, 4×4×4 k-mesh, further k-points of its own for the field's response): 23 s on 16 vCPUs (Intel Xeon).", "Together these used 29 vCPU-minutes."]}}